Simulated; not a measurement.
{"material": "amorphous Co₈₈Zr₁₂", "nominal_atomic_percent": {"Co": 88.0, "Zr": 12.0}, "how_its_cells_were_made": "The learned potential PET-OMat-S 1.0 cooled 4 melts of about 100 atoms (starting temperature 1600 to 1900 K) at 12 to 42 K/ps, with its pressure corrected to DFT's, to 45% of their starting temperature, and then to 300 K in a few ps. VASP, in r²SCAN at one k-point, with collinear spin from a ferromagnetic start, then relaxed each glass's atoms and volume at 0 K. So fast a quench leaves more disorder than a real glass has, and the composition may really crystallise or unmix.", "cell": "Number 3 of 4. One cell's values scatter about the glass's.", "atoms_in_the_cell": {"Co": 88, "Zr": 12}, "structure": {"method": "A learned potential's quench, relaxed in r²SCAN by VASP.", "cubic_cell_side_angstrom": 10.693, "positions_angstrom": {"Co": [[5.9, 1.35, 1.46], [10.6, 6.92, 1.89], [8.21, 4.04, 0.15], [3.61, 4.68, 6.62], [2.2, 3.06, 3.51], [1.73, 8.28, 8.79], [0.54, 6.29, 8.67], [8.77, 8.06, 1.04], [7.13, 10.0, 9.57], [4.47, 7.54, 1.24], [6.36, 7.9, 8.6], [1.47, 1.52, 7.97], [9.63, 4.63, 8.68], [3.95, 7.89, 9.32], [8.73, 3.1, 4.07], [6.07, 5.04, 6.24], [6.76, 7.6, 2.65], [6.19, 5.65, 3.91], [10.07, 2.44, 7.85], [1.04, 4.19, 6.97], [6.56, 0.99, 7.92], [4.82, 6.57, 7.53], [7.55, 9.78, 7.13], [0.22, 7.02, 4.35], [2.17, 5.05, 4.76], [5.27, 9.66, 1.84], [5.14, 9.73, 7.79], [8.16, 2.43, 1.82], [2.75, 2.62, 5.79], [8.82, 0.67, 8.54], [9.0, 3.98, 6.3], [6.46, 5.74, 1.28], [3.88, 2.58, 1.43], [5.09, 2.69, 6.76], [0.01, 9.65, 4.73], [9.85, 10.46, 6.68], [1.19, 3.86, 9.36], [10.14, 6.06, 6.59], [0.37, 10.23, 8.61], [1.65, 1.25, 2.12], [7.54, 1.49, 10.4], [9.07, 8.08, 5.87], [8.88, 8.11, 3.52], [3.09, 3.06, 8.16], [0.54, 8.3, 6.74], [9.77, 0.84, 3.24], [6.65, 7.93, 0.22], [6.7, 3.1, 5.17], [1.24, 10.49, 10.69], [0.18, 8.25, 10.51], [4.48, 3.99, 4.62], [5.89, 3.68, 0.29], [8.22, 1.5, 6.16], [1.04, 5.14, 2.7], [10.56, 3.06, 2.56], [6.05, 0.41, 5.76], [2.85, 5.6, 8.62], [1.77, 10.29, 6.55], [7.82, 6.06, 7.39], [10.55, 4.61, 0.44], [3.33, 8.4, 6.98], [2.03, 0.28, 4.3], [9.31, 6.3, 10.4], [8.31, 5.91, 5.01], [1.98, 6.5, 6.6], [6.19, 9.72, 3.89], [4.58, 7.92, 3.56], [3.16, 9.59, 2.81], [7.16, 5.79, 9.6], [2.31, 7.24, 2.8], [5.11, 4.41, 8.52], [2.72, 8.85, 0.52], [5.02, 9.6, 10.28], [8.32, 10.14, 4.8], [1.77, 3.52, 1.14], [4.05, 6.47, 5.15], [3.0, 10.32, 8.96], [7.24, 1.3, 3.75], [3.77, 0.78, 6.88], [3.53, 4.04, 10.32], [4.13, 9.74, 5.24], [3.55, 0.34, 0.95], [2.15, 8.43, 4.81], [4.87, 5.98, 10.23], [10.56, 4.61, 4.64], [9.43, 10.11, 10.43], [6.29, 3.51, 2.77], [2.26, 1.83, 10.23]], "Zr": [[10.25, 1.94, 0.0], [7.85, 10.28, 1.79], [1.99, 6.3, 0.27], [0.24, 1.97, 5.34], [6.42, 7.89, 5.72], [3.99, 5.11, 2.39], [9.09, 8.19, 8.54], [7.41, 3.3, 8.33], [4.83, 1.61, 9.55], [8.75, 5.3, 2.5], [4.47, 1.44, 3.82], [0.51, 9.38, 2.24]]}}, "density": {"method": "The volume that VASP's r²SCAN gave after the learned potential's quench.", "known_error": "Against 31 measured amorphous metals it was 3% high on average, and its root-mean-square error in a change was 9%.", "g_per_cm3": 8.53}}